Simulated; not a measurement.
{"formula": "Mn7Sb(PO4)12", "space_group": "P1", "property": "orbital make-up of the electronic states", "method": {"name": "r²SCAN+U (U = 1.7 eV on Mn), with Löwdin's projections of the states", "program": "our DFT code", "known_error": "In our tests on eleven compounds of Cr to Ni, VASP's U, which acts on other orbitals than our DFT code's, gave the d states 1 to 9 points more of the valence edge, in one made the lowest empty state another band's, and moved the d states' centre up by up to 0.4 eV and the anion's p down by up to 0.6 in the five where those were compared, while another choice of orbitals often changes a share by 10 to 60% of itself."}, "notes": ["Our DFT code projects the states on free atoms' orbitals, made orthogonal by Löwdin's method, and our own script averages over energy, so counts and shares are approximate.", "A shell's centre is the mean energy of the middle 80% of its filled states, over all its element's atoms, and its marks are the means around their 10% and 90% points. Its count includes its share of the bonds, so a formally empty shell has one too.", "What a shell has below the lowest energy that is counted, as in the 2s bands of N, O and F, is left out, so its count can be short.", "Energies are from the Fermi level, and states are counted down to −12 eV, or −17 for Sb 5s. A shell may have gaps between its marks, so its centre is a mean and needn't be a level. Weight in a distant band can pull a mark far out, and the centre too.", "The U lowers the filled states of the shell that it acts on and raises the empty ones, so these figures depend on its size.", "Densities of states are of both spins, and are converged to about 5%, except beside narrow peaks and in dips. Those at the Fermi level are averaged over about 0.1 eV, so beside a steep edge they take in its tail.", "The rest of the states lies in shells that aren't named, such as most elements' outer s, or in no orbital, as between the atoms. Most metals' empty p shells aren't projected on, so their neighbours' counts and shares take in part of that weight.", "These states are calculated without spin–orbit coupling, which would split Sb 5p.", "The remaining notes are on the crystal's structure and ground state.", "r²SCAN+U can choose the wrong magnetic order, or give one to a crystal that really has none."], "caution": "The crystal's structure or ground state is in some doubt; see the notes after the results.", "structure": {"cell": {"a": 8.388, "b": 8.153, "c": 11.461, "alpha": 90.92, "beta": 90.1, "gamma": 89.85}, "sites": [["Mn", "1a", 0, 0, 0], ["Mn", "1a", -0.0054, 0.5052, 0.2661], ["Mn", "1a", 0.06, -0.0028, 0.4973], ["Mn", "1a", 0.0587, 0.503, 0.7659], ["Mn", "1a", 0.497, 0.4988, -0.0006], ["Mn", "1a", 0.4987, -0.0004, 0.2656], ["Mn", "1a", 0.556, 0.0042, 0.7706], ["Sb", "1a", 0.5577, 0.5003, 0.5034], ["P", "1a", 0.1427, 0.1443, 0.2372], ["P", "1a", 0.1437, 0.6445, 0.0315], ["P", "1a", 0.2747, 0.7192, 0.3868], ["P", "1a", 0.2773, 0.2177, 0.8935], ["P", "1a", 0.4078, 0.1369, 0.5328], ["P", "1a", 0.4079, 0.645, 0.7465], ["P", "1a", 0.6438, 0.8611, 0.0271], ["P", "1a", 0.6482, 0.3539, 0.2305], ["P", "1a", 0.7783, 0.2878, 0.8735], ["P", "1a", 0.7789, 0.7885, 0.3732], ["P", "1a", 0.9131, 0.858, 0.7343], ["P", "1a", 0.9196, 0.3608, 0.5279], ["O", "1a", 0.042, 0.529, 0.1052], ["O", "1a", 0.0273, 0.1228, 0.1353], ["O", "1a", 0.0091, 0.9747, 0.6578], ["O", "1a", 0.0375, 0.3844, 0.6272], ["O", "1a", 0.0896, 0.0345, 0.3374], ["O", "1a", 0.1053, 0.6163, 0.9037], ["O", "1a", 0.1452, 0.3264, 0.2735], ["O", "1a", 0.1052, 0.8231, 0.068], ["O", "1a", 0.2072, 0.8219, 0.4893], ["O", "1a", 0.156, 0.3177, 0.8259], ["O", "1a", 0.1503, 0.6618, 0.2984], ["O", "1a", 0.1989, 0.0661, 0.9446], ["O", "1a", 0.2264, 0.1305, 0.5473], ["O", "1a", 0.2443, 0.5946, 0.6999], ["O", "1a", 0.3238, 0.6264, 0.0535], ["O", "1a", 0.31, 0.088, 0.2003], ["O", "1a", 0.3505, 0.5647, 0.4407], ["O", "1a", 0.3992, 0.1604, 0.8015], ["O", "1a", 0.3545, 0.3158, 0.9951], ["O", "1a", 0.4014, 0.8113, 0.3199], ["O", "1a", 0.4502, 0.3145, 0.5709], ["O", "1a", 0.4113, 0.825, 0.7861], ["O", "1a", 0.4557, 0.526, 0.8424], ["O", "1a", 0.4545, 0.1096, 0.4061], ["O", "1a", 0.527, 0.8813, 0.1279], ["O", "1a", 0.5503, 0.4757, 0.1592], ["O", "1a", 0.5004, 0.0179, 0.61], ["O", "1a", 0.5294, 0.6255, 0.6467], ["O", "1a", 0.6105, 0.384, 0.3598], ["O", "1a", 0.5964, 0.9793, 0.9295], ["O", "1a", 0.6411, 0.6809, -0.0131], ["O", "1a", 0.6013, 0.1784, 0.1962], ["O", "1a", 0.6997, 0.1876, 0.7728], ["O", "1a", 0.6548, 0.6978, 0.4465], ["O", "1a", 0.6579, 0.3459, 0.9655], ["O", "1a", 0.6994, 0.9383, 0.3197], ["O", "1a", 0.7316, 0.8774, 0.7192], ["O", "1a", 0.753, 0.4125, 0.5722], ["O", "1a", 0.8124, 0.9115, 0.0663], ["O", "1a", 0.8286, 0.3667, 0.2134], ["O", "1a", 0.8588, 0.4367, 0.8211], ["O", "1a", 0.9035, 0.8445, 0.4615], ["O", "1a", 0.8986, 0.1821, 0.9378], ["O", "1a", 0.8433, 0.6786, 0.2733], ["O", "1a", 0.95, 0.68, 0.699], ["O", "1a", 0.9148, 0.1781, 0.4919], ["O", "1a", 0.9621, 0.4698, 0.4254], ["O", "1a", 0.9565, 0.8879, 0.8616]], "relaxed_in": "r²SCAN+U (U = 1.7 eV on Mn)", "starting_structure": "a calculated one from the Materials Project"}, "values": {"filled_shells": {"Mn 3d": {"electrons_per_atom": 4.7, "centre_eV": -4.23, "lower_mark_eV": -6.7, "upper_mark_eV": -1.2}, "Sb 5s": {"electrons_per_atom": 0.6, "centre_eV": -10.56, "lower_mark_eV": -11.1, "upper_mark_eV": -5.1}, "Sb 5p": {"electrons_per_atom": 1.1, "centre_eV": -7.17, "lower_mark_eV": -9.0, "upper_mark_eV": -3.0}, "P 3p": {"electrons_per_atom": 1.0, "centre_eV": -5.18, "lower_mark_eV": -6.8, "upper_mark_eV": -2.1}, "O 2p": {"electrons_per_atom": 5.0, "centre_eV": -2.97, "lower_mark_eV": -6.9, "upper_mark_eV": -0.5}}, "states_at_the_fermi_level_per_eV_per_atom": 0.3, "mean_states_per_eV_per_atom_in_ranges_from_the_fermi_level": {"−1.5 to 0 eV": 0.74, "−0.3 to 0 eV": 0.58, "0 to 0.3 eV": 0.15, "0 to 1.5 eV": 0.03}, "shares_at_the_fermi_level_percent": {"O 2p": 95, "Mn 3d": 3, "the rest": 1}, "states_at_the_fermi_level_per_eV_per_atom_of_its_element": {"Mn 3d": 0.09, "Sb 5s": 0.002, "Sb 5p": 0.003, "P 3p": 0.004, "O 2p": 0.41}}, "ground_state": {"method": "r²SCAN+U", "program": "our DFT code", "energy_above_hull_meV_per_atom": 66, "magnetic_order": "ferrimagnetic", "kind_of_order_is_decided_in_this_method": false}, "notes_on_the_results": {"notes": ["Within 1.5 eV of the Fermi level the density of states, per eV and atom and averaged over about 0.1 eV, is highest (0.97) at −0.45 eV. Within 1.5 eV of the Fermi level it is lowest (0.000) at +1.05 eV.", "The remaining notes are on the crystal's structure and ground state.", "The crystal's relaxation moved far from the starting structure.", "The magnetic order is undecided, since the lowest states are too close to rank with confidence.", "The electrons with a U may settle in several states, and this is the lowest that a search found in this cell.", "The ground state's Fermi level lies about 0.2 eV below a gap of about 1.8 eV, with 3 holes between them for every 68 atoms. A functional without exact exchange, or a high symmetry, can spread out a carrier that the real crystal traps.", "The crystal comes out as a metal with its U, which suits insulators: a U favours moments, and an order of charges or orbitals that would open a gap can be missed."]}, "run_times": {"this_property": ["Our DFT code, r²SCAN+U single point with density of states (68 atoms, 75 k-points, 384-point k-mesh for the density of states, spin-polarised): 85 min on 16 vCPUs (Intel Xeon)."]}}